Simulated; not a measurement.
{"formula": "Zr3C2P", "space_group": "P6_3/mmc", "property": "plasma frequency and Fermi velocity", "method": {"name": "r²SCAN", "program": "The DFT code and BoltzTraP2 26.3.1", "known_error": "In our tests on 28 metals, its plasma frequencies missed the measured ones by 13% in the median and were mostly too high, most of all in the magnets Fe and FeSn, at 1.7 and 2.6 times the measured."}, "notes": ["BoltzTraP2 interpolated the bands from 300 irreducible k-points. The sums over the Fermi surface are at 300 K, without spin–orbit coupling. The plasma frequency is Drude's, unscreened. All electrons are taken to have one mean free path λ, which isn't calculated. Correlations that make electrons heavier are left out."], "structure": {"cell": {"a": 3.425, "c": 17.578}, "sites": [["Zr", "2a", 0, 0, 0], ["Zr", "4f", "1/3", "2/3", 0.1479], ["C", "4f", "1/3", "2/3", 0.5786], ["P", "2b", 0, 0, 0.25]], "relaxed_in": "r²SCAN", "starting_structure": "a calculated one from the Open Quantum Materials Database"}, "values": {"plasma_frequency_eV": 3.99, "rms_fermi_velocity_1e5_m_per_s": 6.05, "resistivity_times_mean_free_path_1e-16_ohm_m2": 18.8, "lowest_plasma_frequency_eV": 1.78, "highest_plasma_frequency_eV": 4.72, "resistivity_times_mean_free_path_along_best_axis_1e-16_ohm_m2": 13.4, "resistivity_times_mean_free_path_along_worst_axis_1e-16_ohm_m2": 97.5}, "ground_state": {"method": "r²SCAN", "program": "dft", "energy_above_hull_meV_per_atom": 10, "magnetic_order": "none"}, "notes_on_the_results": {"notes": ["The plasma frequency is 4.72 eV in the ab plane and 1.78 along c, with a root mean square of 3.99. On their own k-mesh, these sums have 0.25 states per eV and atom at the Fermi level.", "The resistivity times λ is 13.4 × 10⁻¹⁶ Ω m² in the ab plane and 97.5 along c, with a harmonic mean of 18.8."]}, "run_times": {"this_property": ["r²SCAN single point with band energies (12 atoms, 432 k-points, bands at 48 k-points): 13 s on 4 vCPUs (AMD EPYC).", "r²SCAN single point with band energies, 4 runs (12 atoms, 432 k-points): from 9 s (bands at 120 k-points) to 18 s (bands at 320 k-points) on 16 vCPUs (AMD EPYC), summing to 49 s.", "BoltzTraP2, band interpolation and Boltzmann transport, 3 runs (12 atoms, 7 bands): from 5 s (48 irreducible k-points) to 6 s (300 irreducible k-points) on 4 vCPUs (AMD EPYC), summing to 16 s.", "Together these used 15 vCPU-minutes."]}}